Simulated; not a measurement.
{"formula": "KSbO2", "space_group": "C2/c", "property": "band gap under pressure", "method": {"name": "r²SCAN, from cells of slightly less and more volume with the shape and atoms relaxed, at 0 K", "program": "dft", "known_error": "In our tests of r²SCAN on nine mostly stiff crystals without moments, the gap's dE/d ln V was on average 1.0 eV from the measured one and its dE/dP 7 meV per GPa, though a soft crystal's error per GPa can be many times that."}, "notes": ["The slopes leave out spin–orbit coupling, which can change them.", "The remaining notes are on the crystal's structure and ground state.", "The gap in r²SCAN is typically 20 to 30% too narrow, by our tests."], "caution": "The crystal's structure or ground state is in some doubt; see the notes after the results.", "structure": {"cell": {"a": 7.879, "b": 8.325, "c": 5.598, "beta": 124.81}, "sites": [["K", "4e", 0, 0.1345, 0.25], ["Sb", "4e", 0, 0.5978, 0.25], ["O", "8f", 0.1811, 0.4488, 0.219]], "relaxed_in": "r²SCAN", "starting_structure": "a calculated one from the Materials Project"}, "values": {"gap_slope_with_pressure_meV_per_GPa": -88.6, "gap_slope_with_log_volume_eV": 2.06, "least_direct_gap_slope_with_log_volume_eV": 2.19, "hydrostatic_bulk_modulus_GPa": 23.3}, "ground_state": {"method": "r²SCAN", "program": "dft", "energy_above_hull_meV_per_atom": 0, "band_gap_eV": 2.3, "band_gap_with_spin_orbit_eV": 2.29, "magnetic_order": "none"}, "notes_on_the_results": {"notes": ["With 2% less and more volume (steps of 0.02 in ln V), and the shape and atoms relaxed, the pressure changes by +0.50 and −0.43 GPa, which is a bulk modulus of 23.3 GPa. Each 1% of volume changes a by 0.11%, b by 0.90% and c by 0.03%, and the angles too.", "The r²SCAN gap changes by −43 meV when squeezed and by +40 meV when stretched, so dE/d ln V is 2.06 eV and dE/dP is −88.6 meV per GPa.", "The least direct gap changes by −44 meV when squeezed and by +44 meV when stretched, so its dE/d ln V is 2.19 eV and its dE/dP is −93.9 meV per GPa.", "The remaining notes are on the crystal's structure and ground state.", "Learned potentials relaxed some other structures of this formula and put them higher, and DFT didn't calculate them, so one may still be lower."]}, "run_times": {"this_property": ["r²SCAN relaxation in a fixed cell, 9 runs (8 atoms, 252 k-points): from 9 s to 16 s (both of those: 4 steps) on 16 vCPUs (AMD EPYC), summing to 1.8 min.", "r²SCAN single point with band energies, 3 runs (8 atoms, 60 k-points): from 8 s (bands at 68 k-points) to 15 s (bands at 74 k-points) on 4 vCPUs (AMD EPYC), summing to 37 s.", "Together these used 31 vCPU-minutes."]}}